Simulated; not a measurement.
{"formula": "SrV10O15", "space_group": "Cmce", "property": "electric field gradients and quadrupole couplings", "method": {"name": "r²SCAN+U (U = 1 eV on V)", "program": "dft", "known_error": "In our tests on 74 crystals, none a known magnet or with a U, 83 quadrupole couplings lay typically 10% from the measured ones, but small ones can be far off, and in four salts with nearly degenerate d orbitals Fe's Mössbauer splittings were mostly 1.6 to 3 times too large."}, "notes": ["The gradients are for atoms at rest. Vzz is the tensor's principal value of largest size. A coupling is the size of eQVzz/h, for the isotope's tabulated quadrupole moment Q (Stone, IAEA, INDC(NDS)-0833, 2021). A site's number counts its element's sites in the structure's order.", "The remaining notes are on the crystal's structure and ground state.", "In our tests on oxides, the gap in r²SCAN with a U missed measured ones by 0.5 eV on average, and was about as often too wide as too narrow.", "r²SCAN+U can choose the wrong magnetic order, or give one to a crystal that really has none."], "caution": "Some of these results are doubtful; see the notes after them.", "values": {"sites": {"Sr": {"Vzz_1e21_V_per_m2": -4.35, "asymmetry": 0.03, "isotope": "87Sr", "quadrupole_coupling_size_MHz": 32.1, "highest_NQR_line_MHz": 5.35}, "V1": {"Vzz_1e21_V_per_m2": -7.29, "asymmetry": 0.01, "Vzz_axis": "towards a neighbouring O", "isotope": "51V", "quadrupole_coupling_size_MHz": 9.17, "highest_NQR_line_MHz": 1.97}, "V2": {"Vzz_1e21_V_per_m2": -7.56, "asymmetry": 0.18, "Vzz_axis": "towards a neighbouring O", "isotope": "51V", "quadrupole_coupling_size_MHz": 9.51, "highest_NQR_line_MHz": 2.03}, "V3": {"Vzz_1e21_V_per_m2": 4.35, "asymmetry": 0.24, "isotope": "51V", "quadrupole_coupling_size_MHz": 5.48, "highest_NQR_line_MHz": 1.17}, "O1": {"Vzz_1e21_V_per_m2": 2.17, "asymmetry": 0.29, "isotope": "17O", "quadrupole_coupling_size_MHz": 1.34, "highest_NQR_line_MHz": 0.395}, "O2": {"Vzz_1e21_V_per_m2": -2.48, "asymmetry": 0.82, "isotope": "17O", "quadrupole_coupling_size_MHz": 1.54, "highest_NQR_line_MHz": 0.419}, "O3": {"Vzz_1e21_V_per_m2": -4.56, "asymmetry": 0.16, "isotope": "17O", "quadrupole_coupling_size_MHz": 2.82, "highest_NQR_line_MHz": 0.843}, "O4": {"Vzz_1e21_V_per_m2": 1.17, "asymmetry": 0.8, "isotope": "17O", "quadrupole_coupling_size_MHz": 0.724, "highest_NQR_line_MHz": 0.198}, "O5": {"Vzz_1e21_V_per_m2": -1.61, "asymmetry": 0.27, "isotope": "17O", "quadrupole_coupling_size_MHz": 0.996, "highest_NQR_line_MHz": 0.295}, "O6": {"Vzz_1e21_V_per_m2": -1.85, "asymmetry": 0.48, "isotope": "17O", "quadrupole_coupling_size_MHz": 1.15, "highest_NQR_line_MHz": 0.33}}}, "structure": {"cell": {"a": 11.558, "b": 10.16, "c": 9.466}, "sites": [["Sr", "4a", 0, 0, 0], ["V", "8f", 0, 0.1785, 0.3692], ["V", "16g", 0.1246, 0.0853, 0.6431], ["V", "16g", 0.2444, 0.1661, 0.118], ["O", "4b", 0.5, 0, 0], ["O", "8d", 0.2587, 0, 0], ["O", "8e", 0.25, 0.3226, 0.25], ["O", "8f", 0, 0.1523, 0.7608], ["O", "16g", 0.122, 0.2612, 0.0047], ["O", "16g", 0.1252, 0.0875, 0.2561]], "relaxed_in": "r²SCAN+U (U = 1 eV on V)", "starting_structure": "a measured one from the Crystallography Open Database"}, "ground_state": {"method": "r²SCAN+U", "program": "dft", "energy_above_hull_meV_per_atom": 0, "magnetic_order": "antiferromagnetic", "kind_of_order_is_decided_in_this_method": false}, "notes_on_the_results": {"notes": ["By Löwdin's projections, V1's d orbitals hold 3.31 electrons, and dxy + dx²−y² − (dxz + dyz)/2 − dz² is −0.65, with z along the axis of Vzz; V2's d orbitals hold 3.33 electrons, and dxy + dx²−y² − (dxz + dyz)/2 − dz² is −0.66, with z along the axis of Vzz; V3's d orbitals hold 3.48 electrons, and dxy + dx²−y² − (dxz + dyz)/2 − dz² is +0.21, with z along the axis of Vzz. These counts move charge from anions to cations, so they compare only between sites with like neighbours, and to about 0.03 electron. A positive imbalance makes Vzz more positive, but uneven p orbitals, which aren't counted, often outweigh it.", "The gradients are those of the magnetic state, whose order, uneven filling of the orbitals or slight distortion can give a site a gradient or an asymmetry that the structure's symmetry forbids. Where it makes a site's atoms differ, the largest is given. Vzz runs from −7.56 to −7.21 at V2 and from −1.85 to −1.79 at O6. An NQR line leaves out the hyperfine field of that order, which would split it.", "Where the asymmetry is near 1, Vzz's sign and axis say little.", "The remaining notes are on the crystal's structure and ground state.", "The magnetic order is undecided, since the lowest states are too close to rank with confidence.", "In its magnetic order, a distortion strains the crystal by up to 0.3% and shifts atoms by up to 0.01 Å, which is averaged out in the structure that is given.", "The electrons with a U may settle in several states, and this is the lowest that a search found in this cell."]}, "run_times": {"this_property": ["r²SCAN+U single point with electric field gradients (52 atoms, 72 k-points, spin-polarised): 5.8 min on 16 vCPUs (Intel Xeon).", "r²SCAN+U single point (52 atoms, 72 k-points, spin-polarised): 10 min on 16 vCPUs (Intel Xeon).", "Together these used 4.3 vCPU-hours."]}}